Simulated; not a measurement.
{"fragment": "CCCC", "formula": "C4", "face": "Rh(211)", "about": "Part of a survey of atoms and small clusters of C, B, Si and P, some with N or O, which a precursor or co-reactant might leave in the thermal atomic layer deposition of Rh on itself. The slab was cut from the crystal at rev-vdW-DF2's lattice (a = 3.811 Å), and is 8.4 Å thick, with its lowest 50% of atoms held. It has (111) terraces three atoms wide, between (100) steps. In rev-vdW-DF2's tests of this slab with Cl, CO and an adatom, a finer k-mesh than the energies' moved an energy of adsorption by up to 0.02 eV (1.3%), a wider cell (where the site was the same) by 0.006 eV (0.4%), and more held layers by 0.03 eV (1.7%), where the percentages are of those energies' mean size. The clean slab has no moment in rev-vdW-DF2, but r²SCAN+rVV10 has a magnetic state that is 2 meV an atom lower, which isn't used.", "method": "Plane-wave PAW DFT. rev-vdW-DF2 made the structures and vibrations, from starts that learned potentials proposed, and r²SCAN+rVV10, optB88-vdW and RPBE are single points on those structures. optB88-vdW is close kin to rev-vdW-DF2, so their agreement shows little, and RPBE has no dispersion, so it binds large fragments too weakly. A star marks what is adsorbed. Each fragment is alone in its cell on a clean face, where a film that grows is crowded and rough. Energies are electronic, with no zero-point energy unless they say so. The slab is Rh72, with its lowest 36 atoms held, in a cell of 1.07 nm² by 22.5 Å, with a dipole correction. Its k-mesh is 2×2 shifted for structures and 3×3 for energies, which are extrapolated from a Gaussian smearing of 0.2 eV. Each energy had a search for lower electronic states. rev-vdW-DF2's also tested for a magnet, and the other methods have spin only where it found one. Free molecules and solids were relaxed in rev-vdW-DF2 too, in cells and meshes of their own, and each method has one cutoff for them and the slab. Atoms count as bonded within 1.22 times the sum of their covalent radii plus 0.1 Å, and hollows of different stacking aren't told apart. Wavenumbers are with the slab held still, so by the reduced mass the stretch of a bond to one of its atoms is too low, by up to about half where that atom is much the lighter.", "search": "The learned potential PET-MAD relaxed 112 starts, which were made by docking it at random sites. It then tried 64 changes to the lowest. Another learned potential relaxed 144 more starts. DFT relaxed 3 of the proposed structures.", "known_errors": ["Against 9 binding energies of H, O and small molecules on Ru, Rh and Ir, derived from measurements, the mean absolute error was 0.33 eV (29% of the mean size) in rev-vdW-DF2, 0.49 (43%) in r²SCAN+rVV10, 0.33 (29%) in optB88-vdW and 0.29 (25%) in RPBE. In rev-vdW-DF2, all of them were too strong. RPBE's error is mostly that of NH₃ and two alkanes, which it binds too weakly or not at all. In rev-vdW-DF2, 7 differences between them of over 0.2 eV (0.61 on average) were 25% off, and 100% had the right sign. So rev-vdW-DF2 missed our pass mark (0.2 eV and 25%, with differences under 50% off and 85% right in sign). Trends between faces are barely tested. No measured case had a halogen, a precursor or a large ligand, or was on Mo or a compound.", "No measured case had B, Si, P, a bare cluster or a C–C scission, and the error in an energy of formation grows with each atom.", "A random 75 early fragments were searched again, about three times as hard and from another seed. In rev-vdW-DF2 that found a state over 0.1 eV lower (3% of a mean formation energy) in 6 of them, by at most 0.8 eV. The larger ones among them had had about 50 to 65 starts on PET-MAD, where later ones have 112."], "first_starts_that_became_something_else_on_PET-MAD": {"CCC* + C*": 1}, "formation_energy_eV": {"reaction": "4 CH4(g) → CCCC* + 8 H2(g)", "rev-vdW-DF2": 5.58, "r²SCAN+rVV10": 6.03, "optB88-vdW": 5.89, "RPBE": 7.12, "range": "1.54 eV, 25% of their mean size (0.45 eV without RPBE)", "signs": "agree"}, "formation_energy_per_atom_eV": {"rev-vdW-DF2": 1.4, "r²SCAN+rVV10": 1.51, "optB88-vdW": 1.47, "RPBE": 1.78}, "in_rev-vdW-DF2": {"bonded": "C to 4 Rh (×2); C to 2 Rh (×2)", "bonds_to_the_slab_Å": {"C1–Rh(s)": [2.03, 2.13, 2.16, 2.33], "C2–Rh(s)": [2.03, 2.16], "C3–Rh(s)": [2.03, 2.16], "C4–Rh(s)": [2.02, 2.13, 2.16, 2.33]}, "own_bonds_Å": {"C1–C2": 1.43, "C2–C3": 1.47, "C3–C4": 1.43}, "bader_charge_e": -1.04, "bader_charges_e": {"C1": -0.37, "C2": -0.15, "C3": -0.15, "C4": -0.36}, "work_function_eV": {"clean": 5.15, "with_it": 5.27}, "d_band_centre_of_the_bonded_atoms_when_clean_eV": -1.77, "largest_move_of_a_slab_atom_Å": 0.16, "wavenumbers_cm-1": "260 284 317 337 386 399 507 520 676 923 1082 1139", "poses_and_their_eV_above_it_on_the_structures_mesh": [["C to 4 Rh (×2); C to 2 Rh (×2)", 0.0], ["C to 3 Rh (×2); C to 2 Rh (×2)", 0.21], ["C to 3 Rh; C to 2 Rh (×2); C to 4 Rh", 0.6]], "structure_Å": "C1 0.00 0.00 0.25; C2 0.22 1.40 0.47; C3 -0.92 2.33 0.47; C4 -2.24 1.83 0.25; Rh(s) 1.37 -0.33 -1.35; Rh(s) -0.73 1.40 -1.47; Rh(s) -2.12 -0.32 0.05; Rh(s) -0.06 -2.02 0.06; Rh(s) 1.76 2.23 -0.58; Rh(s) -0.41 4.00 -0.58; Rh(s) -2.84 3.11 -1.35; Rh(s) -4.20 1.37 0.06"}, "run_times": ["a search for a fragment's poses with the learned potential PET-MAD (76 atoms): 380 s on 16 vCPUs (Intel Xeon).", "relaxations with a learned potential, and not DFT (76 atoms): 13 s on one shared H100.", "rev-vdW-DF2 relaxation of a slab, 4 runs (72 to 76 atoms): 34 to 172 s each on 16 vCPUs (AMD EPYC, Intel Xeon).", "rev-vdW-DF2 single point on a slab, with a search for lower electronic states, 3 runs (72 to 76 atoms): 15 to 1,133 s each on 16 vCPUs (AMD EPYC, Intel Xeon).", "r²SCAN+rVV10 single point on a slab, with a search for lower electronic states, 2 runs (72 to 76 atoms): 139 to 279 s each on 16 vCPUs (AMD EPYC, Intel Xeon).", "optB88-vdW single point on a slab, with a search for lower electronic states, 2 runs (72 to 76 atoms): 33 to 45 s each on 16 vCPUs (AMD EPYC).", "RPBE single point on a slab, with a search for lower electronic states, 2 runs (72 to 76 atoms): 38 to 46 s each on 16 vCPUs (AMD EPYC).", "rev-vdW-DF2 force constants of an adsorbate by finite differences in the DFT code (76 atoms): 457 s on 16 vCPUs (Intel Xeon)."]}